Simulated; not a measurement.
{"formula": "KMgP", "space_group": "P4/nmm", "property": "phonon spectrum", "method": {"name": "harmonic phonons by finite displacements in r²SCAN", "program": "The DFT code for the forces and phonopy 4.13 for the interpolation, with our own scripts for the force constants and sums", "known_error": "In our tests of r²SCAN on insulators without moments, the highest optical frequency at Γ, without any longitudinal shift, was typically 1.3% from the measured one (91 crystals) and the entropy at 298 K 1.2% (62), with nine in ten within about 6 and 4%, but one soft polar mode was 30% too low."}, "notes": ["The force constants are from frozen waves at 10 distinct wavevectors, on a superlattice that is at least 17 Å across.", "The LO–TO splitting is from Born charges and ε∞ found by perturbation theory with r²SCAN.", "The optical frequencies at Γ are without the shift of the longitudinal modes.", "The sums over the modes are given whether or not the crystal survives to each temperature, and leave out anharmonicity and thermal expansion.", "An instability between the calculated wavevectors could be missed, as could a weak one to a uniform strain.", "The Debye temperature is that of a Debye spectrum with the same mean frequency, and can lie far from the usual one, which rests on the sound waves.", "The dispersion's lines are in the reciprocal axes of the conventional cell, and run from Γ up to the wave that doubles the primitive cell. A point with * is interpolated, which is least sure for the lowest branches, and can make a real mode imaginary. At ζ = 0 the longitudinal modes have their shift for that direction.", "The remaining notes are on the crystal's structure and ground state.", "The gap in r²SCAN is typically 20 to 30% too narrow, by our tests."], "structure": {"origin_choice": 2, "cell": {"a": 4.448, "c": 7.562}, "sites": [["K", "2c", 0.25, 0.25, 0.3602], ["Mg", "2a", 0.75, 0.25, 0], ["P", "2c", 0.25, 0.25, 0.8151]], "relaxed_in": "r²SCAN", "starting_structure": "a calculated one from the Materials Project"}, "values": {"has_imaginary_modes": false, "highest_frequency_cm-1": 366, "optical_frequencies_at_gamma_cm-1": [108, 108, 115, 115, 136, 148, 207, 207, 219, 247, 274, 274, 305, 305, 347], "highest_longitudinal_frequency_at_gamma_cm-1": 365, "frequencies_at_zone_boundary_cm-1": {"Z": [44, 44, 83, 84, 84, 124, 126, 126, 160, 207, 207, 219, 257, 274, 274, 305, 305, 366], "M": [86, 86, 121, 121, 134, 134, 177, 177, 201, 201, 204, 204, 262, 262, 266, 266, 350, 350], "R": [92, 92, 97, 97, 117, 117, 163, 163, 165, 165, 246, 246, 266, 266, 289, 289, 317, 317], "A": [95, 95, 113, 113, 123, 123, 182, 182, 201, 201, 212, 212, 262, 262, 266, 266, 346, 346], "X": [96, 96, 102, 102, 124, 124, 160, 160, 163, 163, 244, 244, 262, 262, 289, 289, 320, 320]}, "dispersion_cm-1": {"(ζ, 0, 0)": {"ζ = 0": [0, 0, 0, 108, 108, 115, 124, 136, 148, 207, 207, 219, 247, 274, 305, 305, 347, 354], "ζ = 1/8*": [28, 36, 57, 107, 107, 116, 119, 143, 150, 204, 218, 219, 246, 276, 299, 304, 343, 351], "ζ = 1/4*": [62, 68, 96, 105, 106, 118, 123, 154, 154, 195, 221, 239, 246, 280, 287, 300, 333, 342], "ζ = 3/8*": [87, 97, 101, 102, 104, 131, 141, 158, 161, 182, 232, 248, 249, 276, 284, 295, 321, 330], "ζ = 1/2": [96, 96, 102, 102, 124, 124, 160, 160, 163, 163, 244, 244, 262, 262, 289, 289, 320, 320]}, "(ζ, ζ, 0)": {"ζ = 0": [0, 0, 0, 108, 108, 115, 124, 136, 148, 207, 207, 219, 247, 274, 305, 305, 347, 354], "ζ = 1/8*": [39, 51, 76, 102, 112, 116, 119, 150, 151, 214, 215, 217, 245, 273, 296, 300, 341, 352], "ζ = 1/4": [79, 81, 97, 108, 122, 130, 132, 153, 180, 217, 220, 228, 243, 267, 278, 278, 337, 352], "ζ = 3/8*": [86, 86, 114, 115, 131, 136, 159, 162, 201, 209, 214, 221, 255, 262, 263, 268, 344, 352], "ζ = 1/2": [86, 86, 121, 121, 134, 134, 177, 177, 201, 201, 204, 204, 262, 262, 266, 266, 350, 350]}, "(0, 0, ζ)": {"ζ = 0": [0, 0, 0, 108, 108, 115, 115, 136, 188, 207, 207, 219, 247, 274, 274, 305, 305, 365], "ζ = 1/8*": [14, 14, 26, 103, 103, 118, 118, 135, 184, 207, 207, 219, 249, 274, 274, 305, 305, 365], "ζ = 1/4*": [27, 27, 51, 95, 95, 123, 123, 133, 174, 207, 207, 219, 252, 274, 274, 305, 305, 365], "ζ = 3/8*": [39, 39, 73, 88, 88, 125, 125, 128, 164, 207, 207, 219, 255, 274, 274, 305, 305, 366], "ζ = 1/2": [44, 44, 83, 84, 84, 124, 126, 126, 160, 207, 207, 219, 257, 274, 274, 305, 305, 366]}}, "density_of_states": {"bin_width_cm-1": 20, "percent_of_modes": [0, 0, 1, 3, 12, 10, 10, 7, 5, 3, 8, 6, 7, 11, 5, 2, 5, 5, 0]}, "mean_frequency_cm-1": 194, "mean_frequency_by_element_cm-1": {"K": 112, "Mg": 247, "P": 223}, "debye_temperature_of_the_mean_frequency_K": 372, "widest_gap_cm-1": 0, "zero_point_energy_meV_per_atom": 36.1, "vibrational_free_energy_meV_per_atom": {"50 K": 36, "100 K": 33, "200 K": 16, "298 K": -10, "600 K": -134, "1000 K": -357}, "vibrational_entropy_J_per_K_mol_atoms": {"50 K": 2.5, "100 K": 9.2, "200 K": 21.6, "298 K": 30.3, "600 K": 47.0, "1000 K": 59.6}, "isochoric_heat_capacity_J_per_K_mol_atoms": {"50 K": 5.8, "100 K": 14.0, "200 K": 20.9, "298 K": 22.9, "600 K": 24.4, "1000 K": 24.8}, "isochoric_specific_heat_at_298_K_J_per_g_K": 0.729, "mean_on_site_force_constant_N_per_m": {"K": 31, "Mg": 95, "P": 99}, "rms_displacement_along_one_axis_at_298_K_Å": {"K": 0.137, "Mg": 0.1, "P": 0.096}, "rms_displacement_along_one_axis_at_0_K_Å": {"K": 0.064, "Mg": 0.057, "P": 0.053}, "rms_displacement_by_axis_at_298_K_Å": {"K": {"c": 0.13, "perpendicular to c": 0.141}, "Mg": {"c": 0.111, "perpendicular to c": 0.093}, "P": {"c": 0.104, "perpendicular to c": 0.092}}}, "ground_state": {"method": "r²SCAN", "program": "dft", "energy_above_hull_meV_per_atom": 0, "magnetic_order": "none"}, "notes_on_the_results": {"notes": ["The zone's boundary is listed only where a wave doubles the cell. The softest mode there has 41% of its kinetic energy on P, 33% on Mg and 26% on K, and moves the atoms mostly perpendicular to c.", "The spectrum has no gap wider than 6 cm⁻¹."]}, "run_times": {"this_property": ["r²SCAN single point, 7 runs (6 atoms, 256 k-points): 8 to 26 s each on 4 vCPUs, summing to 2.4 min.", "r²SCAN single point, 30 runs: from 9 s (12 atoms, 128 k-points) to 26 s (24 atoms, 64 k-points) on 16 vCPUs (AMD EPYC), summing to 8.9 min.", "r²SCAN DFPT permittivity and Born charges with their ground state (6 atoms, 100 k-points, further k-points of its own for the field's response): 24 s on 4 vCPUs (Intel Xeon).", "phonopy, phonon spectrum and thermal properties from given force constants (6 atoms): 2 s on 4 vCPUs (AMD EPYC).", "phonopy, phonon density of states from given force constants (6 atoms): 2 s on 4 vCPUs (AMD EPYC).", "phonopy, phonon dispersion from given force constants (6 atoms): 2 s on 4 vCPUs (AMD EPYC).", "Together these used 2.6 vCPU-hours."]}}